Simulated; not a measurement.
{"formula": "Hf2Co3Si4", "space_group": "Pbcn", "property": "surface energy and work function", "of": {"face": "(0 0 1)", "terminations": ["Si, with Co at 0.86 Å beneath it as cut", "Hf, with Si at 1.05 Å beneath it as cut"]}, "method": {"name": "r²SCAN on a slab", "program": "dft", "known_error": "In our r²SCAN tests, work functions were 0.2 eV too low on average and up to 0.7 (37 faces of 16 crystals), and five elements' mean surface energies within 21% of measurement; compounds' are untested."}, "notes": ["The slab has no spin, so any moment that Co would take up at the face is left out.", "The surface stress is rough: in our test on one face of a metal, it went from 0.8 to 1.9 N/m with the mesh and the thickness.", "The cut breaks 23.2 Hf–Si (2.72 to 2.81 Å), 17.4 Hf–Co (2.99 to 3.05 Å), 11.6 Co–Si (2.30 to 2.47 Å) and 5.8 Hf–Hf (3.14 Å) bonds per nm², for the two new faces together.", "The slab's two sides differ, so its energy and stress are their means, and any pair of numbers is in the order of the terminations.", "The slab is bare and stoichiometric. A learned potential (PET-OMat) chose its cut and starting positions, from which r²SCAN relaxed it, with its middle held. A reconstruction may have been missed, and no other thickness was tried.", "The values leave out spin–orbit coupling."], "structure": {"cell": {"a": 6.681, "b": 5.158, "c": 13.584}, "sites": [["Hf", "8d", 0.1015, 0.23, 0.1456], ["Co", "4c", 0, 0.7237, 0.25], ["Co", "8d", 0.2227, 0.0066, 0.4818], ["Si", "8d", 0.0178, 0.2846, 0.5685], ["Si", "8d", 0.2463, 0.0208, 0.8133]], "relaxed_in": "r²SCAN", "starting_structure": "a calculated one from the Materials Project", "slab": {"atoms": 36, "thickness_A": 13.6, "surface_cell": {"a": 5.16, "b": 6.68, "gamma": 90.0}}}, "values": {"mean_surface_energy_J_per_m2": 2.31, "work_function_eV": [4.91, 3.22], "mean_tensile_surface_stress_averaged_over_directions_N_per_m": 2.2, "outer_atoms_move_out_from_slab_middle_A": [{"Si": -0.05}, {"Hf": -0.3}]}, "ground_state": {"method": "r²SCAN", "program": "dft", "energy_above_hull_meV_per_atom": 0, "magnetic_order": "none"}, "notes_on_the_results": {"notes": ["Another cut of this face gives 2.31 J/m², as the mean of its two sides.", "The remaining notes are on the crystal's structure and ground state.", "An estimate puts this formula's other structure higher. It rests on a stored DFT result in the DFT code's r²SCAN."]}, "run_times": {"this_property": ["The learned potential PET-OMat, first guess at the structure, which DFT may not use (36 atoms): 8 s on 4 vCPUs (Intel Xeon).", "The learned potential PET-OMat, screening and relaxations of candidate slabs, 4 runs: from 87 s (at most 112 atoms, 1 face) to 5.7 min (at most 112 atoms, 11 faces) on 16 vCPUs, summing to 11 min.", "r²SCAN relaxation in a fixed cell, 6 runs (cell with vacuum): from 1.9 min (36 atoms, 42 k-points, 6 steps) to 5.6 min (108 atoms, 15 k-points, 6 steps) on 16 vCPUs (Intel Xeon), summing to 23 min.", "r²SCAN single point, 10 runs: from 85 s (36 atoms, 495 k-points) to 6.3 min (108 atoms, 28 k-points, cell with vacuum) on 16 vCPUs, summing to 31 min.", "Together these used 17 vCPU-hours.", "These runs were for 6 cuts of its faces together."]}}